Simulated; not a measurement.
{"film": "TiSi2", "face": "C49-TiSi₂(021)", "precursor": "TiI4", "co_reactants": ["Si2H6"], "about": "A calculated cycle of thermal atomic layer deposition (ALD), in growth on one face of the film itself, so it says nothing of nucleation on another material. Its values are calculated, and use a measurement only where they say so. The precursor and the process may never have been tried, and volatility wasn't calculated. * marks an adsorbed species, (g) a gas and (s) a solid. Formulas show which atoms are joined, and no multiple bonds.", "caveat": "In rev-vdW-DF2's tests of this slab with Cl, CO and an adatom, a finer k-mesh than the energies' moved an energy of adsorption by up to 0.010 eV (0.7%), a wider cell (where the site was the same) by 0.01 eV (0.8%), and more held layers by 0.04 eV (3.3%), where the percentages are of those energies' mean size. By rev-vdW-DF2's static energies this ending would take up more Si even at the film's Si-poor limit, so a lone fragment here binds to a face that would probably be partly covered. The solid TiSi2 of a cycle's reactions is the usual form, against which this one's static energy is -0.015 eV an atom in rev-vdW-DF2. The film is taken to be this form of the crystal, though it may grow in another, or be amorphous.", "series": ["Thermal ALD on C49-TiSi₂(021) with Si2H6, in which the metal's precursor changes", "Thermal ALD on C49-TiSi₂(021) from TiI4, in which the co-reactant changes", "Thermal ALD from TiI4 and Si2H6, in which the film or its face changes"], "conditions": "TiI4 at 10 Pa for 2 s, then Si2H6 at 100 Pa for 10 s, each followed by 5 s in vacuum.", "method": {"slab": "The slab was cut from the crystal at rev-vdW-DF2's lattice (a = 3.537, b = 13.585, c = 3.572 Å), and is 8.6 Å thick, with its lowest 56% of atoms held and Si outermost. In rev-vdW-DF2 it had the lowest surface energy, by only 0.1%, of 34 endings of 9 low-index faces that aren't polar, each in its smallest cell, at chemical potentials midway between those of the film's equilibria with its two neighbouring solids.", "dft": "Plane-wave PAW DFT in our DFT code. Each adsorbed fragment and each step was calculated alone on a slab about 11 to 14 Å wide. Learned potentials proposed poses and paths, and rev-vdW-DF2 gave the structures and the adsorbates' harmonic vibrations. r²SCAN+rVV10, optB88-vdW and RPBE are single points on those. optB88-vdW is close kin to rev-vdW-DF2, so their agreement shows little. RPBE has no dispersion, and can leave a molecule unbound on those structures, which acts as a false barrier to its landing, so its kinetics means little for bulky precursors.", "network": "The steps were listed by rule: the loss of each ligand, the scissions of small fragments, chosen transfers of H and of ligands, and the ways to volatile products. A step outside that list may be faster. A metal complex or silane that any of our cycles doses is taken only in the pose in which it lands, even where a step makes it on the face. Some have a form that is lower by 0.2 to about 2 eV, so such a step can be far too slow.", "rates": "Harmonic transition-state theory, on the adsorbates' own modes less a saddle's lowest, with those under 50 cm⁻¹ raised to that, and ideal gases with their full entropy. There's no tunnelling, and equivalent paths count once. Diffusion and a molecule's landing in its adsorbed state are assumed to have no barrier. An atom joins or leaves a solid, with no barrier, as a bare adatom. On a flat face a lone one usually lies well above the solid, so the last ligand may leave more easily at a real step or island. A metal atom can also do so with one of the face's O, as at a kink, and in a further run with one halogen. Either can give etching, which may or may not be real. Where DFT's layers of a compound film's own elements, or of Al or Zn, gather into islands, atoms also pass straight between those and the solids, which can speed etching as well as growth, though a step's values are a lone adatom's. Other atoms first have to leave theirs.", "simulation": "Our own mean-field rate equations, with 15 sites a nm² and nothing fitted to measurements, ran from the clean face for up to 100 cycles. Residues can go on building up for thousands, so even a growth that isn't marked as still changing may later fall, or stop. By-products never return, one with a metal, Si or B but no C or H leaves no faster than its vapour pressure in that functional allows (where it isn't also a reactant, and the calculated solids and 100 Pa of O2 can make it up; RPBE's is often many powers of ten above the others', and can give false etching), and the face keeps its structure. In a cycle, residues stay on top and block the face, and a solid that their chemical potentials favour is only noted. The precursor was also run by itself, on the steps that all its cycles on this face share, and once more with its metal's carbides, nitrides, oxides and phosphides free to grow and one atomic layer of the film within reach. Any carbon of its own can also become graphite, with no barrier, in a third such run, and in no other. In those three its own O, and its N except on a nitride, are crowded as its other fragments are. No other solid has a surface of its own, so the model can miss the growth of an oxide that ends a real window. The cycles ended sooner only where they repeated exactly, or were very slow to integrate. Any others are marked as still changing if their deposit varied by over 5% plus 0.005 atoms a nm² in the last 30, unless they swing. A swing's mean can depend on the time steps. The metal and each calculated compound of the film's two elements can grow, with no barrier to nucleation or to mixing, though a bare metal atom reaches a compound only through its pure solid, and one atomic layer of the earlier film can react in each cycle, or in the whole of a reactant's run by itself. Many windows rest on that depth. Si or B that nothing takes up stays adsorbed, so its dose limits itself by assumption. Bare foreign adatoms that are under 1e-20 a site name no solid, unless the face also holds islands of them, or bare carbon chains. A gas whose solids weren't calculated is assumed to have another halide's vapour pressure: TiI3 takes TiBr3's. In rev-vdW-DF2 at 300 °C, 37 pairs of one metal's like chlorides, bromides and iodides, of which at least one was under 100 Pa, differed by a mean 0.8 powers of ten (6% of the free energy of vaporisation), and Mo's and Rh's fluorides by up to 4.", "crowding": "A fragment's binding weakens as in DFT's layers of it, or of one with the same two or more atoms other than H, and steeply beyond the densest, which a small cell can make too sharp for a large ligand. Any other, and NH3, is raised by the layer's spreading pressure times its van der Waals footprint, and if it's volatile by at most its binding. Any attraction in DFT's layers is left out, unless single atoms gather into islands. A gas with a calculated vapour pressure counts as volatile above 1e-4 Pa, a sharp switch that can itself start or stop the growth. Only this cycle's own layers lend their curves, so another cycle on this face may crowd the same fragment differently. A molecule that may lie on top of the layer takes almost no room, so one that evaporates slowly can pile up past a layer. A metal complex's saddle is raised as its reactants are, and any other by the mean of its two sides. There are no hydrogen bonds between unlike species, so NH3 and H2O are hindered too much. In 5678 of our rev-vdW-DF2 calculations of a fragment or a saddle in a layer of another, made after this rule was chosen, the mean rise was 0.52 eV, and 0.80 eV by this rule, whose mean error was 0.50 eV (77% of the rises' mean size). 40% of those layers were of O, CO, Cl or F, and 75% on pure metals. A full layer can jam, since a step's products need their whole size in it, which can give a false lack of growth. Growth can be very sensitive to those sizes: making one residue 7% smaller cut one cycle's a hundredfold, and giving fragments that differ only in H their own sizes, in place of one, moved some onsets by over 200 K, in several functionals alike. The model also assumes that H crowds only H, that bare metal atoms crowd only each other, that a co-reactant's own O, N, halogen, Si, B, Al or Zn species crowd only each other (but for O beside a halide or oxide precursor), and that all the rest crowd each other. In DFT's layers those groups do crowd each other. The assumption stands in for a real layer's defects and for reactions on top of it, so the groups' amounts can add up to more than a real face holds. One further run has a single group."}, "checks_against_measurements": ["This model missed our pass mark against published processes (70% of each outcome right, and temperatures within 50 K, better than guessing their median and 75% in order). So did an earlier version, whose cases guided its changes. It ran at its own doses, on flat faces, and is fitted to no case, but wasn't built blind to any. Growth counted, self-limited or not, at any temperature that the paper tried, unless one foreign solid stayed favoured. The figures are rev-vdW-DF2's. Its new cases are too few for a pass. Of 6 processes that grew the metal, it grew it in 3, but all of those are just old cases with one more dose. In 6 that grew an oxide or a nitride, it grew no metal, but nothing else either. For 7 precursors, its temperatures of decomposition were a mean 219 K from the published ones (42% of the absolute temperature; +162 K with its sign), or 120 K (23%; +40 K) if their carbon can become graphite, against 85 K for guessing their median. Many of the published ones are only upper bounds, and one is disputed. On the old cases, which are no test of the changes, it grew the metal in 19 of the 24 that did (RPBE in 4, and rev-vdW-DF2 in 2 if every adsorbate crowds every other), and wrongly in 3 of the 11 that didn't. It was off by 78 K (16%; +58 K) in 18 lowest reported temperatures of growth, against 47 K for guessing, and by 267 K (50%; +255 K) in 8 of decomposition, or 126 K (24%; +37 K) with graphite, against 86 K. Temperatures outside 50 to 650 °C count as those ends, and without graphite 9 of the 15 precursors didn't decompose below 650 °C. Most of the processes that grew the metal burn the ligands of Ru, Rh or Ir, and none confirms the model's growth from a chloride, or of a silicide or an aluminide.", "The model also missed our pass mark on published processes for Co, Cu, Ni, Pt, W and four nitrides, with no silicide or aluminide among them. They were listed beforehand, but the model was then changed after runs on closely related cycles, and a few weren't calculated. In rev-vdW-DF2 it grew the metal in 13 of 15 that did (7 if every adsorbate crowds every other, and 4 in RPBE), though two of those were only a Cu precursor's own decomposition. The count stayed at 13 until more of nitrogen's steps were added, which made it 14, but that came after these results had been seen, so the gain is no test. It grew the metal in just 2 of 12 more that had been set aside as poorer tests. It grew a conducting nitride in 2 of 10 that did, and only from 450 °C. Of 28 that gave an oxide, another nitride or nothing, it wrongly grew the conductor in 11 (4 with that crowding), and nothing in 14. With O₂ or O₃ as the only co-reactant, all 12 processes of Co, Cu, Ni and W really gave oxides, but it gave the metal in 7. It was off by a mean 122 K (23% of the absolute temperature; +89 K with its sign) in 11 lowest reported temperatures of growth, most of all on the nitrides, against 79 K for guessing their median. In 11 temperatures of decomposition, many only bounds and none on Cu or Ni, it was off by 264 K (51%; +264 K), or 135 K (26%; +84 K) with graphite, against 66 K. Those figures count as 650 °C the 2 that didn't grow below that, and the 7 that didn't decompose (1 with graphite).", "Against the tabulated enthalpies of 26 whole reactions of 12 precursors (halides, carbonyls and RuO₄), for each molecule of precursor, the mean absolute error was 1.57 eV (47% of the mean size) in rev-vdW-DF2, 1.59 (47%) in r²SCAN+rVV10, 1.94 (57%) in optB88-vdW and 1.76 (52%) in RPBE. Every one was too far uphill in every method, so the methods' spread doesn't show this error. VASP repeated three of them in all but RPBE, and was a further 0.05 to 0.36 eV uphill (2% to 13% of the error). In rev-vdW-DF2, 93 differences between them of over 0.3 eV (5.1 on average) were 15% off, and 95% had the right sign. So rev-vdW-DF2 missed our pass mark (0.5 eV and 15%). For 3 that burn two precursors' ligands, the mean absolute error was 5.53 eV (8.9% of the mean size) in rev-vdW-DF2, 4.46 (7.1%) in r²SCAN+rVV10, 5.67 (9.1%) in optB88-vdW and 4.88 (7.8%) in RPBE. So rev-vdW-DF2 missed our pass mark (the same).", "Against 15 barriers of small molecules on Ru, Rh, Ir and NiAl, derived from measurements (three are those of functionals that match molecular beams, one of them RPBE), the mean absolute error was 0.41 eV (46% of the mean size) in rev-vdW-DF2, 0.50 (55%) in r²SCAN+rVV10, 0.35 (39%) in optB88-vdW and 0.16 (18%) in RPBE. On average rev-vdW-DF2 put the 7 from the gas 0.56 eV (77%) too low, the 5 splittings on the surface 0.29 eV (31%) too low and the 3 recombinations 0.28 eV (22%) too high. In rev-vdW-DF2, 29 differences between them of over 0.2 eV (0.87 on average) were 58% off, and 86% had the right sign. So rev-vdW-DF2 missed our pass mark (0.2 eV and 25%, with differences under 50% off and 85% right in sign). RPBE met it. Trends between faces are barely tested. No measured case had a halogen, a precursor or a large ligand, or was on Mo or a silicide.", "Against 9 binding energies of H, O and small molecules on Ru, Rh and Ir, derived from measurements, the mean absolute error was 0.33 eV (29% of the mean size) in rev-vdW-DF2, 0.49 (43%) in r²SCAN+rVV10, 0.33 (29%) in optB88-vdW and 0.29 (25%) in RPBE. In rev-vdW-DF2, all of them were too strong. RPBE's error is mostly that of NH₃ and two alkanes, which it binds too weakly or not at all. In rev-vdW-DF2, 7 differences between them of over 0.2 eV (0.61 on average) were 25% off, and 100% had the right sign. So rev-vdW-DF2 missed our pass mark (0.2 eV and 25%, with differences under 50% off and 85% right in sign). Trends between faces are barely tested. No measured case had a halogen, a precursor or a large ligand, or was on Mo or a compound."], "this_network": {"fragments": 27, "steps": {"with a saddle": 30, "with no saddle on their lowest proposed path": 1, "with an estimated top": 4, "dropped, since a fragment of theirs falls apart by itself": 1, "left out for want of a value": 1}, "layers": 6, "left_out": ["Si2H6* + I* → SiH3SiH2* + HI*"]}, "how_steps_are_given": "Each functional's list is the reaction energy and the barrier (electronic, in eV), and log10 of the rate constant per second at 200, 300 and 400 °C. All are for the bare face, and count from reactants that lie apart, so crowding changes them. A rate is the constant times each reactant's coverage, and a landing's is for one site at its dose's pressure. The bonds and the prefactor are rev-vdW-DF2's, and the prefactor goes with the electronic barrier at 300 °C. The lists of fastest steps rank only scissions, chosen transfers and desorption, and not additions or most other reverse steps, which may be faster.", "cycle": {"simulation": "rev-vdW-DF2's at 325 °C", "outcome": "self-limited growth", "its last cycle's balance for each Ti atom, to two figures, without traces but with side reactions, which an endless supply of gas can make huge": "TiI4(g) + 2 Si2H6(g) → TiSi2(s) + 2 SiI2(g) + 6 H2(g)", "route": "One closed route along that cycle's net flows, for one unit of TiSi2. Others run beside it, so its net reaction needn't be the balance.", "net": {"reaction": "TiI4(g) + 2 Si2H6(g) → TiSi2(s) + 2 SiI2(g) + 6 H2(g)", "electronic energy, and free energy at 200, 300 and 400 °C with each gas at 1 bar, in eV": {"rev-vdW-DF2": [2.01, -0.99, -1.55, -2.11], "r²SCAN+rVV10": [2.85, -0.15, -0.71, -1.27], "optB88-vdW": [2.54, -0.46, -1.02, -1.58], "RPBE": [2.51, -0.49, -1.05, -1.62]}, "agreement": "The functionals agree on the sign at 300 °C, where they differ by up to 0.84 eV, or 78% of its mean size.", "by_other_methods": {"about": "Enthalpy at 298 K, partly from measurement. The gases and the solid's free atoms are in each method, in Gaussians, with rev-vdW-DF2's vibrations. The atoms condense by their elements' measured enthalpies of sublimation (CRC Handbook, 2000), and a compound forms from its elements in rev-vdW-DF2. It has no spin–orbit coupling, whose lowering of a heavy atom would put deposition further downhill. No rate or simulation uses it. Against the tabulated enthalpies of 12 reductions of gaseous halides and oxides by H₂, the mean absolute error was 0.46 eV (20% of the mean size) in ωB97M-V, 0.55 (23%) in ωB97M(2) and 0.35 (15%) in CCSD(T). So ωB97M-V missed our pass mark (0.5 eV and 15%). On the 26 reactions by which the slabs' methods were checked, the mean absolute error was 0.72 eV (21% of the mean size) in ωB97M-V, 0.85 (25%) in ωB97M(2) and 0.32 (9.4%) in CCSD(T). On the 3 that burn ligands, the mean absolute error was 1.68 eV (2.7% of the mean size) in ωB97M-V, 1.68 (2.7%) in ωB97M(2) and 0.32 (2.1%) in CCSD(T) (on the 1 that gave a value). No scored case had Rh or Ir.", "enthalpy_at_25_°C_eV": {"CCSD(T)": 1.75, "ωB97M-V": 0.99, "ωB97M(2)": 2.0}}}, "doses": [{"dose": "TiI4", "sum": "TiI4(g) + 4 Si* → TiSi2(s) + 2 SiI2(g)", "steps": [{"step": "TiI4(g) → TiI4*", "rev-vdW-DF2": [-2.01, 0.0, 3.5, 3.5, 3.5], "r²SCAN+rVV10": [-2.07, 0.0, 3.5, 3.5, 3.5], "optB88-vdW": [-1.94, 0.0, 3.5, 3.5, 3.5], "RPBE": [-0.15, 0.0, -0.7, -0.7, -0.7]}, {"step": "TiI4* → TiI3* + I*, with no saddle by assumption", "note": "Many starts of TiI4* fell apart as they relaxed on the learned potential PET-MAD, so the simulation lets it split and rejoin with no saddle, beside any path that has one. DFT didn't test that.", "reaction_energy_eV": {"rev-vdW-DF2": -0.66, "r²SCAN+rVV10": -0.62, "optB88-vdW": -0.51, "RPBE": -0.58}}, {"step": "TiI3* → TiI2* + I*", "rev-vdW-DF2": [-0.39, 0.24, 9.9, 10.4, 10.7], "r²SCAN+rVV10": [-0.5, 0.29, 9.4, 10.0, 10.3], "optB88-vdW": [-0.39, 0.24, 10.0, 10.4, 10.7], "RPBE": [-0.57, 0.18, 10.6, 10.9, 11.1], "bonds_at_the_saddle": "Ti–I 3.08 Å", "log10_prefactor": 12.5}, {"step": "TiI2* → TiI* + I*", "rev-vdW-DF2": [-0.17, 0.41, 8.0, 8.7, 9.3], "r²SCAN+rVV10": [-0.29, 0.45, 7.6, 8.4, 9.0], "optB88-vdW": [-0.18, 0.41, 8.0, 8.8, 9.3], "RPBE": [-0.21, 0.45, 7.5, 8.4, 9.0], "bonds_at_the_saddle": "Ti–I 2.97 Å", "log10_prefactor": 12.4}, {"step": "TiI* → Ti* + I*", "rev-vdW-DF2": [0.5, 0.76, 4.2, 5.6, 6.6], "r²SCAN+rVV10": [0.49, 0.85, 3.2, 4.8, 5.9], "optB88-vdW": [0.58, 0.79, 3.8, 5.3, 6.3], "RPBE": [0.71, 1.06, 1.0, 2.9, 4.3], "bonds_at_the_saddle": "Ti–I 3.01 Å", "log10_prefactor": 12.3}, {"step": "Si* + I* → SiI*", "times": "2", "rev-vdW-DF2": [0.3, 0.7, 4.7, 6.0, 7.0], "r²SCAN+rVV10": [0.35, 0.83, 3.4, 5.0, 6.0], "optB88-vdW": [0.33, 0.76, 4.1, 5.5, 6.5], "RPBE": [0.04, 0.52, 6.7, 7.7, 8.4], "bonds_at_the_saddle": "Si–I 3.19 Å", "log10_prefactor": 12.2}, {"step": "SiI* + I* → SiI2*", "times": "2", "rev-vdW-DF2": [0.86, 0.86, 3.2, 4.8, 6.0], "r²SCAN+rVV10": [1.04, 1.04, 1.3, 3.2, 4.6], "optB88-vdW": [0.79, 0.79, 4.0, 5.5, 6.5], "RPBE": [0.97, 0.98, 2.0, 3.8, 5.1], "bonds_at_the_saddle": "Si–I 3.16 Å", "log10_prefactor": 12.4}, {"step": "SiI2* → SiI2(g)", "times": "2", "rev-vdW-DF2": [2.36, 2.36, -7.1, -2.9, 0.0], "r²SCAN+rVV10": [2.58, 2.58, -9.4, -4.8, -1.6], "optB88-vdW": [2.27, 2.27, -6.1, -2.1, 0.7], "RPBE": [1.3, 1.3, 4.2, 6.5, 8.0], "log10_prefactor": 17.9}, {"step": "Ti* → Ti(s)", "reaction_energy_eV": {"rev-vdW-DF2": 0.47, "r²SCAN+rVV10": 0.6, "optB88-vdW": 0.43, "RPBE": 0.49}}, {"step": "1/2 Ti(s) + Si* → 1/2 TiSi2(s)", "times": "2", "reaction_energy_eV": {"rev-vdW-DF2": -0.81, "r²SCAN+rVV10": -0.82, "optB88-vdW": -0.71, "RPBE": -0.78}}]}, {"dose": "Si2H6", "sum": "2 Si2H6(g) → 6 H2(g) + 4 Si*", "steps": [{"step": "Si2H6(g) → Si2H6*", "times": "2", "rev-vdW-DF2": [-0.37, 0.0, 5.0, 5.0, 4.8], "r²SCAN+rVV10": [-0.34, 0.0, 5.0, 4.9, 4.6], "optB88-vdW": [-0.39, 0.0, 5.0, 5.0, 4.9], "RPBE": [0.39, 0.39, -2.4, -1.5, -0.8]}, {"step": "Si2H6* → SiH3SiH2* + H*", "times": "2", "rev-vdW-DF2": [-1.21, 0.08, 12.4, 12.4, 12.5], "r²SCAN+rVV10": [-1.38, 0.04, 12.8, 12.7, 12.7], "optB88-vdW": [-1.03, 0.14, 11.7, 11.9, 12.0], "RPBE": [-0.91, 0.13, 11.9, 12.0, 12.1], "bonds_at_the_saddle": "Si–H 1.81 Å", "log10_prefactor": 13.1}, {"step": "SiH3SiH2* → SiH2* + SiH3*", "times": "2", "rev-vdW-DF2": [-0.47, 0.45, 8.5, 9.3, 9.8], "r²SCAN+rVV10": [-0.65, 0.5, 7.9, 8.8, 9.4], "optB88-vdW": [-0.47, 0.59, 7.0, 8.1, 8.8], "RPBE": [-0.43, 0.47, 8.3, 9.1, 9.7], "bonds_at_the_saddle": "Si–Si 2.65 Å", "log10_prefactor": 13.2}, {"step": "SiH3* → SiH2* + H*", "times": "2", "rev-vdW-DF2": [-0.03, 0.55, 7.9, 8.8, 9.4], "r²SCAN+rVV10": [-0.17, 0.63, 7.0, 8.1, 8.9], "optB88-vdW": [0.05, 0.58, 7.6, 8.6, 9.2], "RPBE": [0.04, 0.59, 7.4, 8.4, 9.1], "bonds_at_the_saddle": "Si–H 2.31 Å", "log10_prefactor": 13.6}, {"step": "SiH2* → SiH* + H*", "times": "4", "rev-vdW-DF2": [-0.49, 0.2, 11.7, 12.0, 12.3], "r²SCAN+rVV10": [-0.51, 0.33, 10.4, 10.9, 11.3], "optB88-vdW": [-0.42, 0.29, 10.8, 11.3, 11.6], "RPBE": [-0.53, 0.17, 12.0, 12.3, 12.5], "bonds_at_the_saddle": "Si–H 2.15 Å", "log10_prefactor": 13.8}, {"step": "SiH* → Si* + H*", "times": "4", "rev-vdW-DF2": [0.02, 0.42, 8.8, 9.5, 10.0], "r²SCAN+rVV10": [-0.03, 0.46, 8.4, 9.2, 9.7], "optB88-vdW": [-0.03, 0.39, 9.2, 9.8, 10.2], "RPBE": [0.08, 0.49, 8.1, 8.9, 9.5], "bonds_at_the_saddle": "Si–H 2.14 Å", "log10_prefactor": 13.2}, {"step": "2 H* → H2*", "times": "6", "note": "Its top is the highest of several saddles.", "rev-vdW-DF2": [0.77, 0.95, 3.6, 5.5, 6.8], "r²SCAN+rVV10": [0.99, 1.16, 1.5, 3.7, 5.3], "optB88-vdW": [0.72, 0.92, 4.0, 5.9, 7.1], "RPBE": [0.57, 0.84, 4.9, 6.5, 7.7], "bonds_at_the_saddle": "H–H 0.77 Å", "log10_prefactor": 13.9}, {"step": "H2* → H2(g)", "times": "6", "rev-vdW-DF2": [0.05, 0.05, 11.1, 11.0, 11.0], "r²SCAN+rVV10": [0.04, 0.04, 11.2, 11.1, 11.0], "optB88-vdW": [0.06, 0.06, 11.0, 10.9, 10.9], "RPBE": [-0.01, 0.0, 11.7, 11.5, 11.4], "log10_prefactor": 11.5}]}]}, "competing_reactions": {"fastest_steps_of_each_reactant_and_ligand": {"TiI4*": [{"step": "TiI4* → TiI3* + I*", "rev-vdW-DF2": [-0.66, 0.03, 12.6, 12.7, 12.7], "r²SCAN+rVV10": [-0.62, 0.08, 12.0, 12.2, 12.3], "optB88-vdW": [-0.51, 0.13, 11.6, 11.8, 12.0], "RPBE": [-0.58, 0.06, 12.3, 12.4, 12.5], "bonds_at_the_saddle": "Ti–I 3.59 Å", "log10_prefactor": 12.9}, {"step": "TiI4* + Si* → TiI3* + SiI*", "rev-vdW-DF2": [-0.37, 0.41, 8.0, 8.7, 9.3], "r²SCAN+rVV10": [-0.27, 0.42, 7.9, 8.7, 9.3], "optB88-vdW": [-0.18, 0.37, 8.5, 9.2, 9.6], "RPBE": [-0.54, 0.13, 11.0, 11.2, 11.4], "bonds_at_the_saddle": "Ti–I 3.54 Å, I–Si 2.56 Å", "log10_prefactor": 12.4}, {"step": "TiI4* → TiI4(g)", "rev-vdW-DF2": [2.01, 2.01, -2.5, 1.0, 3.4], "r²SCAN+rVV10": [2.07, 2.07, -3.2, 0.4, 3.0], "optB88-vdW": [1.94, 1.94, -1.8, 1.6, 4.0], "RPBE": [0.15, 0.15, 13.0, 13.1, 13.1], "log10_prefactor": 18.6}], "Si2H6*": [{"step": "Si2H6* → Si2H6(g)", "rev-vdW-DF2": [0.37, 0.37, 12.3, 12.9, 13.1], "r²SCAN+rVV10": [0.34, 0.34, 12.7, 13.1, 13.1], "optB88-vdW": [0.39, 0.39, 12.2, 12.8, 13.1], "RPBE": [-0.39, 0.0, 13.0, 13.1, 13.1], "log10_prefactor": 16.2}, {"step": "Si2H6* → SiH3SiH2* + H*", "values": "as above"}, {"step": "Si2H6* → 2 SiH3*", "note": "Its top isn't a converged saddle, but is held where a learned potential's was. In DFT further bonds parted beyond its top.", "rev-vdW-DF2": [-1.65, 0.16, 10.6, 10.8, 11.1], "r²SCAN+rVV10": [-1.87, 0.18, 10.4, 10.7, 10.9], "optB88-vdW": [-1.55, 0.17, 10.5, 10.8, 11.0], "RPBE": [-1.39, 0.16, 10.6, 10.9, 11.1], "log10_prefactor": 12.3}]}, "the_precursor_alone": {"about": "One dose and purge of the precursor on the clean face at 400 °C, in rev-vdW-DF2's simulation.", "gases_given_off_less_taken_up_per_nm2": {"TiI4(g)": -0.99, "TiI3(g)": 0.54, "SiI2(g)": 0.014, "I2(g)": 0.013, "I(g)": 0.0056}, "left_on_each_nm2": {"Si*": 3.8, "I*": 2.2}, "one_of_its_routes": "TiI4(g) → TiI3(g) + I*", "steps": [{"step": "TiI4(g) → TiI4*", "values": "as above"}, {"step": "TiI4* → TiI3* + I*, with no saddle by assumption", "values": "as above"}, {"step": "TiI3* → TiI3(g)", "rev-vdW-DF2": [3.08, 3.08, -13.6, -8.1, -4.3], "r²SCAN+rVV10": [2.84, 2.84, -11.2, -6.1, -2.5], "optB88-vdW": [2.88, 2.88, -11.5, -6.4, -2.8], "RPBE": [1.33, 1.33, 4.9, 7.2, 8.8], "log10_prefactor": 18.9}]}, "by_thermodynamics": {"about": "Each reactant's most favourable overall reaction by itself or with the film, whatever its rate, among the calculated solids and this network's gases, by rev-vdW-DF2's free energy at 300 °C.", "TiI4": "none", "Si2H6": {"reaction": "Si2H6(g) → 2 Si(s) + 3 H2(g)", "electronic energy, and free energy at 200, 300 and 400 °C with each gas at 1 bar, in eV": {"rev-vdW-DF2": [-0.58, -1.56, -1.74, -1.92], "r²SCAN+rVV10": [-0.48, -1.46, -1.64, -1.82], "optB88-vdW": [-0.52, -1.49, -1.67, -1.86], "RPBE": [-0.12, -1.1, -1.28, -1.46]}, "agreement": "The functionals agree on the sign at 300 °C, where they differ by up to 0.46 eV, or 29% of its mean size."}}, "decomposition_in_the_gas": {"method": "Single points in Gaussian bases in our DFT code, on PBE0-D3(BJ) structures, for the single steps that a search with the learned potential OrbMol-v2 found likeliest. Saddles have transition-state theory's rates, and bonds that break without one a ceiling, from rejoining at every collision. The rates are for 10 Pa of the vapour in 100 Pa of N2, and are forward ones alone, so less is lost where the products rejoin. Surfaces, chains and routes of several steps aren't counted, and can be far faster. Against 5 measured rates of silanes' and aluminium alkyls' eliminations at high pressure, the rates were off by a mean factor of 18.1 in ωB97M-V, 19.8 in PBE0-D3(BJ) and 86.0 in r²SCAN-D4. As free-energy barriers, in ωB97M-V, 8 differences between them of over 0.2 eV (0.68 on average) were 29% off, and 100% had the right sign. So ωB97M-V missed our pass mark (tenfold, with differences under 50% off and 85% right in sign). No transition metal's rate was checked, nor the slowing at low pressure. These rates aren't in the simulation.", "TiI4": {"fastest_at_400_°C": "TiI4 → TiI3 + I", "doubts": ["Some of these results are doubtful; see the notes after them."], "log10 of a ceiling on the calculated channels' forward rate per second at 200, 300 and 400 °C": {"ωB97M-V": [-5.8, -2.7, -0.6], "PBE0-D3(BJ)": [-9.5, -5.7, -3.1], "r²SCAN-D4": [-12.3, -7.9, -4.9], "ωB97M(2)": [-12.8, -8.3, -5.2], "CCSD(T)": [-11.4, -7.2, -4.3]}, "notes_on_the_results": {"doubts": ["ωB97M-V's energy of TiI4 → TiI3 + I is 59 kJ/mol below CCSD(T)'s 280 (both electronic), so the main value is unsure."]}}, "Si2H6": {"fastest_at_400_°C": "Si2H6 → SiH4 + SiH2", "doubts": ["Some of these results are doubtful; see the notes after them."], "log10 of the calculated channels' forward rate per second at 200, 300 and 400 °C": {"ωB97M-V": [-7.6, -3.8, -1.2], "PBE0-D3(BJ)": [-9.8, -5.4, -2.5], "r²SCAN-D4": [-9.9, -5.5, -2.6], "ωB97M(2)": [-8.0, -4.1, -1.5], "CCSD(T)": [-8.0, -4.1, -1.5]}, "notes_on_the_results": {"doubts": ["This molecule is one of the check's. At 327 °C and high pressure, ωB97M-V's rate for single molecules is 25 times too fast."]}}}}, "simulated_growth": {"about": "Simulated every 25 °C. Growth is the metal's atoms a nm² in the last cycle, and counts from 0.15. It's unlimited, as in chemical vapour deposition, if it's over 30 or if a dose of the precursor by itself still deposits over a quarter as much after 200 to 1,900 s of it, on the shared steps, which lack any traps or routes that this cycle's add. That deposit may then still be changing, by tenfold or more. What one reactant deposits otherwise is named at about that share, and etching is a net loss of the metal. Such rates assume an endless supply of gas. Self-limited growth needn't be saturated, since the cycle may clear the residues that stop a reactant by itself. A window is where growth is self-limited, the metal's share of the deposit is within 9 at.% of the film's, the precursor doesn't go on depositing with its residues, and no foreign solid is named. One is named only if it's favoured at the end of every dose (in unlimited growth, of the precursor's), among the elements and the incomplete set of compounds, nearly all binary, that were calculated. The face also has to hold over one atom a nm² of each of its foreign elements, even if only in whole ligands, so a solid may be favoured within a window too. Of several, the one that gains most for each of its atoms is named, though another may be more stable. All four functionals put every checked deposition from a halide, a carbonyl or RuO4 too far uphill, by about half of its enthalpy's mean size, so a lack of growth, or etching, may be false even where they agree.", "rev-vdW-DF2": {"°C": [100, 150, 200, 250, 300, 350, 400], "Ti in a cycle": [0, 0, 0.04, 0.41, 1.2, 1.1, 1.8], "Si in a cycle": [0, 0, 0.079, 0.81, 2.4, 2.3, 3.5], "Ti from the precursor alone": [0.014, 0, 0, 0, 0, -0.016, "etches all within reach"], "still_changing_in_the_last_cycle": "100 °C", "at_225_°C_where_the_cycles_give_no_growth": {"left_on_each_nm2": {"Si*": 11, "I*": 6.1, "SiI*": 1.5}, "most_limiting_step": "SiI2* → SiI2(g), in the dose and purge of Si2H6. Its barrier on the bare face is 2.36 eV. Made ten times faster both ways, it raises the growth a few cycles later from 0.14 to 0.35, the most of 8 tried that pile up no residue. Over the last 20 of 200 more cycles the mean growth is 0.35 with that haste, and 0.14 without."}}, "r²SCAN+rVV10": {"°C": [100, 150, 200, 250, 300, 350, 400], "Ti in a cycle": [0, 0, 0, 0.017, 0.16, 0.78, 0.73], "Si in a cycle": [0.0074, 0, 0, 0.035, 0.32, 1.6, 1.5], "Ti from the precursor alone": [0, 0, 0, -0.015, -0.013, "etches all within reach", "etches all within reach"], "at_275_°C_where_the_cycles_give_no_growth": {"left_on_each_nm2": {"Si*": 11, "I*": 6.1, "SiI*": 1.8}, "most_limiting_step": "SiI2* → SiI2(g), in the dose and purge of Si2H6. Its barrier on the bare face is 2.58 eV. Made ten times faster both ways, it raises the growth a few cycles later from 0.059 to 0.16, the most of 8 tried that pile up no residue. Over the last 20 of 200 more cycles the mean growth is 0.16 with that haste, and 0.059 without."}}, "optB88-vdW": {"°C": [100, 150, 200, 250, 300, 350, 400], "Ti in a cycle": [0, 0, 0.048, 0.46, 0.62, 0.91, 1.8], "Si in a cycle": [0, 0, 0.097, 0.92, 1.2, 1.8, 3.6], "Ti from the precursor alone": [0.0084, 0, 0, 0, 0, -0.026, "etches all within reach"], "still_changing_in_the_last_cycle": "100 °C", "at_200_°C_where_the_cycles_give_no_growth": {"left_on_each_nm2": {"Si*": 12, "I*": 6.3, "SiI*": 0.9}, "most_limiting_step": "SiI2* → SiI2(g), in the dose and purge of Si2H6. Its barrier on the bare face is 2.27 eV. Made ten times faster both ways, it raises the growth a few cycles later from 0.048 to 0.13, the most of 8 tried that pile up no residue. Over the last 20 of 200 more cycles the mean growth is 0.13 with that haste, and 0.048 without."}}, "RPBE": {"outcomes": {"50 to 400 °C": "no growth of TiSi2", "425 to 525 °C": "etching", "550 to 575 °C": "no growth of TiSi2", "600 to 650 °C": "self-limited growth, off the film's composition"}, "°C": [100, 150, 200, 250, 300, 350, 400], "Ti in a cycle": [0, 0, -0.013, -0.014, -0.03, -0.078, -0.14], "Si in a cycle": [0, 0, 0, -0.029, -0.061, -0.15, -0.29], "Ti from the precursor alone": [0, 0, -0.011, -0.014, -0.026, "etches all within reach", "etches all within reach"], "still_changing_in_the_last_cycle": "225 °C", "at_400_°C_where_the_cycles_give_no_growth": {"left_on_each_nm2": {"Si*": 3.8, "I*": 0.067}}}}, "one_simulated_cycle": {"about": "Cycle 4 of rev-vdW-DF2's simulation at 325 °C, on each nm². Only the largest amounts are given.", "doses": [{"dose": "TiI4", "gases_given_off_less_taken_up": {"SiI2(g)": 1.8, "TiI4(g)": -1.2, "I2(g)": 0.014, "TiI3(g)": 0.0068}, "left_after_its_purge": {"Si*": 9.7, "I*": 5.1, "SiI*": 0.92}, "change_in_solids": {"TiSi2(s)": 1.1}}, {"dose": "Si2H6", "gases_given_off_less_taken_up": {"H2(g)": 6.9, "Si2H6(g)": -2.3, "SiI2(g)": 0.52}, "left_after_its_purge": {"Si*": 15, "I*": 4.9}, "change_in_solids": {}}]}, "simulated_window_up_to_400_°C": {"rev-vdW-DF2": "250 to 400 °C", "r²SCAN+rVV10": "300 to 400 °C", "optB88-vdW": "225 to 400 °C", "RPBE": "none", "agreement": "The functionals disagree on whether there is one.", "rev-vdW-DF2, if every adsorbate crowds every other": "300 to 400 °C", "rev-vdW-DF2, if the steps whose tops weren't found have no barrier": "250 to 400 °C", "rev-vdW-DF2, if a metal atom can join or leave the film with one halogen, as at a kink": "225 to 400 °C"}}